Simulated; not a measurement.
{"series": "A free film of monoclinic (P2₁/c) ZrO2 with (110) faces, 8 layers of cations thick, at its crystal's own lattice, with n × (HF taken up) on each face of the cell", "what_changes": "the number n", "about": "These values are gathered from the members' own records, and the series may have further members that aren't given here. A pair of members is compared in the methods that have both. The methods disagree on it if two put it in opposite orders, each by more than any stated margin, and it's otherwise too close to tell if one is within that margin. Signs are counted likewise. A percentage is null where the mean size is within the margin. Agreement between methods doesn't show that they're right.", "quantities": [{"quantity": "the mean surface energy of its two faces, against free HF at 0 K, in J/m²", "methods_and_checks": ["Single points, in VASP unless another code is named, on r²SCAN+rVV10 structures that the learned potential PET-MAD searched, at 0 K with static nuclei. One-shot HSE06 is HSE06's energy and levels on r²SCAN+rVV10's orbitals, without self-consistency. It hasn't been checked against measurements. A search with twice the effort, from another seed, found a lower form, by over 0.02 J/m², in 3 of 34 films with an ending or moved ions that keep their phase. The largest gain was 0.09 J/m², or 8% of their mean surface energy. The records give the forms so found, but a film with no such start may have missed as much."], "members": [{"member": "n = 1", "r²SCAN+rVV10": 0.685, "r²SCAN": 0.499, "PBEsol": 0.454, "LDA": 0.543, "one-shot HSE06": 0.421}, {"member": "n = 3", "r²SCAN+rVV10": -0.88, "r²SCAN": -0.968, "PBEsol": -0.895, "LDA": -1.098, "one-shot HSE06": -0.863}], "agreement": {"margin": 0.02, "all methods": {"on_each_member's_sign": {"agree": 2, "disagree": 0}, "on_each_pair's_order": {"agree": 1, "disagree": 0}}, "r²SCAN against r²SCAN+rVV10": {"on_each_member's_sign": {"agree": 2, "disagree": 0}, "on_each_pair's_order": {"agree": 1, "disagree": 0}, "mean_difference": -0.137, "mean_absolute_difference_as_percent_of_the_mean_size": 17.5, "mean_absolute_difference_in_changes_between_members_as_percent_of_their_mean_size": 6.3}, "PBEsol against r²SCAN+rVV10": {"on_each_member's_sign": {"agree": 2, "disagree": 0}, "on_each_pair's_order": {"agree": 1, "disagree": 0}, "mean_difference": -0.123, "mean_absolute_difference_as_percent_of_the_mean_size": 15.7, "mean_absolute_difference_in_changes_between_members_as_percent_of_their_mean_size": 13.8}, "LDA against r²SCAN+rVV10": {"on_each_member's_sign": {"agree": 2, "disagree": 0}, "on_each_pair's_order": {"agree": 1, "disagree": 0}, "mean_difference": -0.18, "mean_absolute_difference_as_percent_of_the_mean_size": 23.0, "mean_absolute_difference_in_changes_between_members_as_percent_of_their_mean_size": 4.9}, "one-shot HSE06 against r²SCAN+rVV10": {"on_each_member's_sign": {"agree": 2, "disagree": 0}, "on_each_pair's_order": {"agree": 1, "disagree": 0}, "mean_difference": -0.124, "mean_absolute_difference_as_percent_of_the_mean_size": 18.0, "mean_absolute_difference_in_changes_between_members_as_percent_of_their_mean_size": 18.0}}}, {"quantity": "the film's energy over the compound's usual crystal, against free HF at 0 K, in meV per cation", "methods_and_checks": ["Single points, in VASP unless another code is named, on r²SCAN+rVV10 structures that the learned potential PET-MAD searched, at 0 K with static nuclei. One-shot HSE06 is HSE06's energy and levels on r²SCAN+rVV10's orbitals, without self-consistency. It hasn't been checked against measurements. A search with twice the effort, from another seed, found a lower form, by over 0.02 J/m², in 3 of 34 films with an ending or moved ions that keep their phase. The largest gain was 0.09 J/m², or 8% of their mean surface energy. The records give the forms so found, but a film with no such start may have missed as much."], "members": [{"member": "n = 1", "r²SCAN+rVV10": 206.0, "r²SCAN": 150.0, "PBEsol": 136.4, "LDA": 163.3, "one-shot HSE06": 126.5}, {"member": "n = 3", "r²SCAN+rVV10": -264.6, "r²SCAN": -291.1, "PBEsol": -269.2, "LDA": -330.2, "one-shot HSE06": -259.5}], "agreement": {"margin": 3.0, "all methods": {"on_each_member's_sign": {"agree": 2, "disagree": 0}, "on_each_pair's_order": {"agree": 1, "disagree": 0}}, "r²SCAN against r²SCAN+rVV10": {"on_each_member's_sign": {"agree": 2, "disagree": 0}, "on_each_pair's_order": {"agree": 1, "disagree": 0}, "mean_difference": -41.2, "mean_absolute_difference_as_percent_of_the_mean_size": 17.5, "mean_absolute_difference_in_changes_between_members_as_percent_of_their_mean_size": 6.3}, "PBEsol against r²SCAN+rVV10": {"on_each_member's_sign": {"agree": 2, "disagree": 0}, "on_each_pair's_order": {"agree": 1, "disagree": 0}, "mean_difference": -37.1, "mean_absolute_difference_as_percent_of_the_mean_size": 15.8, "mean_absolute_difference_in_changes_between_members_as_percent_of_their_mean_size": 13.8}, "LDA against r²SCAN+rVV10": {"on_each_member's_sign": {"agree": 2, "disagree": 0}, "on_each_pair's_order": {"agree": 1, "disagree": 0}, "mean_difference": -54.1, "mean_absolute_difference_as_percent_of_the_mean_size": 23.0, "mean_absolute_difference_in_changes_between_members_as_percent_of_their_mean_size": 4.9}, "one-shot HSE06 against r²SCAN+rVV10": {"on_each_member's_sign": {"agree": 2, "disagree": 0}, "on_each_pair's_order": {"agree": 1, "disagree": 0}, "mean_difference": -37.2, "mean_absolute_difference_as_percent_of_the_mean_size": 18.0, "mean_absolute_difference_in_changes_between_members_as_percent_of_their_mean_size": 18.0}}}, {"quantity": "the film's gap, in eV", "methods_and_checks": ["Single points, in VASP unless another code is named, on r²SCAN+rVV10 structures that the learned potential PET-MAD searched, at 0 K with static nuclei. One-shot HSE06 is HSE06's energy and levels on r²SCAN+rVV10's orbitals, without self-consistency. The crystals' ionisation energies in HSE06, one-shot or self-consistent, against 9 from photoemission on oxides and GaN: 7% off on average (our mark is 10%), and 3 are too large in size; the changes between them are 71% off (mark 50%), and 24 of 27 go the right way. This missed our marks. A search with twice the effort, from another seed, found a lower form, by over 0.02 J/m², in 3 of 34 films with an ending or moved ions that keep their phase. The largest gain was 0.09 J/m², or 8% of their mean surface energy. The records give the forms so found, but a film with no such start may have missed as much. With hydrogen on the faces, the levels depend on which of several nearly tied arrangements is lowest. In 33 of our first 94 watered films with several forms, those within 0.1 eV of each other differed by over 0.5 eV in the vacuum's step, and by up to 1.9 eV, or 30% of an ionisation energy. One-shot gaps are wider than self-consistent ones by 10% in TiO2, 32% in CeO2, and within 5% of them in our other compounds that had both."], "members": [{"member": "n = 1", "r²SCAN+rVV10": 4.27, "one-shot HSE06": 5.47}, {"member": "n = 3", "r²SCAN+rVV10": 4.33, "one-shot HSE06": 5.51}], "agreement": {"margin": 0.05, "one-shot HSE06 against r²SCAN+rVV10": {"on_each_member's_sign": {"agree": 2, "disagree": 0}, "on_each_pair's_order": {"agree": 0, "disagree": 0, "too_close_to_tell": 1}, "mean_difference": 1.19, "mean_absolute_difference_as_percent_of_the_mean_size": 27.7, "mean_absolute_difference_in_changes_between_members_as_percent_of_their_mean_size": 33.3}}}, {"quantity": "the crystal's ionisation energy through the film's faces, as their mean, in eV", "methods_and_checks": ["Single points, in VASP unless another code is named, on r²SCAN+rVV10 structures that the learned potential PET-MAD searched, at 0 K with static nuclei. One-shot HSE06 is HSE06's energy and levels on r²SCAN+rVV10's orbitals, without self-consistency. The crystals' ionisation energies in HSE06, one-shot or self-consistent, against 9 from photoemission on oxides and GaN: 7% off on average (our mark is 10%), and 3 are too large in size; the changes between them are 71% off (mark 50%), and 24 of 27 go the right way. This missed our marks. A search with twice the effort, from another seed, found a lower form, by over 0.02 J/m², in 3 of 34 films with an ending or moved ions that keep their phase. The largest gain was 0.09 J/m², or 8% of their mean surface energy. The records give the forms so found, but a film with no such start may have missed as much. With hydrogen on the faces, the levels depend on which of several nearly tied arrangements is lowest. In 33 of our first 94 watered films with several forms, those within 0.1 eV of each other differed by over 0.5 eV in the vacuum's step, and by up to 1.9 eV, or 30% of an ionisation energy. One-shot gaps are wider than self-consistent ones by 10% in TiO2, 32% in CeO2, and within 5% of them in our other compounds that had both."], "members": [{"member": "n = 1", "r²SCAN+rVV10": 7.65, "one-shot HSE06": 8.38}, {"member": "n = 3", "r²SCAN+rVV10": 8.01, "one-shot HSE06": 8.74}], "agreement": {"margin": 0.05, "one-shot HSE06 against r²SCAN+rVV10": {"on_each_member's_sign": {"agree": 2, "disagree": 0}, "on_each_pair's_order": {"agree": 1, "disagree": 0}, "mean_difference": 0.73, "mean_absolute_difference_as_percent_of_the_mean_size": 9.3, "mean_absolute_difference_in_changes_between_members_as_percent_of_their_mean_size": 0.0}}}, {"quantity": "the energy of the change from the bare film, against free HF at 0 K, in eV for each (HF taken up)", "methods_and_checks": ["Single points, in VASP unless another code is named, on r²SCAN+rVV10 structures that the learned potential PET-MAD searched, at 0 K with static nuclei. One-shot HSE06 is HSE06's energy and levels on r²SCAN+rVV10's orbitals, without self-consistency. It hasn't been checked against measurements. A search with twice the effort, from another seed, found a lower form, by over 0.02 J/m², in 3 of 34 films with an ending or moved ions that keep their phase. The largest gain was 0.09 J/m², or 8% of their mean surface energy. The records give the forms so found, but a film with no such start may have missed as much."], "members": [{"member": "n = 1", "r²SCAN+rVV10": -2.469, "r²SCAN": -2.388, "PBEsol": -2.211, "LDA": -2.454, "one-shot HSE06": -2.289}, {"member": "n = 3", "r²SCAN+rVV10": -2.078, "r²SCAN": -1.972, "PBEsol": -1.818, "LDA": -2.134, "one-shot HSE06": -1.793}], "agreement": {"margin": 0.03, "all methods": {"on_each_member's_sign": {"agree": 2, "disagree": 0}, "on_each_pair's_order": {"agree": 1, "disagree": 0}}, "r²SCAN against r²SCAN+rVV10": {"on_each_member's_sign": {"agree": 2, "disagree": 0}, "on_each_pair's_order": {"agree": 1, "disagree": 0}, "mean_difference": 0.0935, "mean_absolute_difference_as_percent_of_the_mean_size": 4.1, "mean_absolute_difference_in_changes_between_members_as_percent_of_their_mean_size": 6.4}, "PBEsol against r²SCAN+rVV10": {"on_each_member's_sign": {"agree": 2, "disagree": 0}, "on_each_pair's_order": {"agree": 1, "disagree": 0}, "mean_difference": 0.259, "mean_absolute_difference_as_percent_of_the_mean_size": 11.4, "mean_absolute_difference_in_changes_between_members_as_percent_of_their_mean_size": 0.5}, "LDA against r²SCAN+rVV10": {"on_each_member's_sign": {"agree": 2, "disagree": 0}, "on_each_pair's_order": {"agree": 1, "disagree": 0}, "mean_difference": -0.0205, "mean_absolute_difference_as_percent_of_the_mean_size": 1.6, "mean_absolute_difference_in_changes_between_members_as_percent_of_their_mean_size": 18.2}, "one-shot HSE06 against r²SCAN+rVV10": {"on_each_member's_sign": {"agree": 2, "disagree": 0}, "on_each_pair's_order": {"agree": 1, "disagree": 0}, "mean_difference": 0.232, "mean_absolute_difference_as_percent_of_the_mean_size": 10.2, "mean_absolute_difference_in_changes_between_members_as_percent_of_their_mean_size": 26.9}}}, {"quantity": "the mean surface stress, in N/m", "methods_and_checks": ["Single points, in VASP unless another code is named, on r²SCAN+rVV10 structures that the learned potential PET-MAD searched, at 0 K with static nuclei. One-shot HSE06 is HSE06's energy and levels on r²SCAN+rVV10's orbitals, without self-consistency. It hasn't been checked against measurements. A search with twice the effort, from another seed, found a lower form, by over 0.02 J/m², in 3 of 34 films with an ending or moved ions that keep their phase. The largest gain was 0.09 J/m², or 8% of their mean surface energy. The records give the forms so found, but a film with no such start may have missed as much."], "members": [{"member": "n = 1", "r²SCAN+rVV10": -0.45}, {"member": "n = 3", "r²SCAN+rVV10": 0.34}]}]}